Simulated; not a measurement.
{"property": "migration barrier of a dopant or an impurity", "host": "CaF2", "host_structure": "fluorite-type", "guest": "H", "defect": "interstitial H", "charge": -1, "unpaired_electrons": 0, "choice_of_charge": "A rough first look in r²SCAN tried the charges +1 and −1. This one was taken as the lowest of those over part of the gap. It needn't be the stable one at a given Fermi level.", "definition": "The highest point of the lowest path that was found on which the guest can travel without end in at least one direction, counted from the defect's lowest form (a form is a relaxed local minimum), at a fixed charge and spin. As for diffusion in equilibrium, the path needn't pass through that form, though a guest that starts there has to get out of it first. The guest may take a host atom's site while that atom stays beside it (within 3.3 Å for the lowest form, unless the path has a lower one, and about 4.7 Å on the way, or 0.3 Å more in the larger cell). It leaves out the energy to form the defect, and any trapping at others.", "method": "Plane-wave PAW DFT in our DFT code, on the host's r²SCAN lattice, with the supercell fixed and all atoms free. Forms were relaxed from many starts and joined by climbing-image elastic bands, in r²SCAN at 420 eV, in 81 sites with one mean-value k-point. The search then went on from its low forms and hops in 324 sites with the Γ point. In all it took 49 relaxations and 23 bands in r²SCAN. r²SCAN's barrier is from single points on the deciding structures, at 520 eV with one mean-value k-point. HSE06's adds to each of those the change from r²SCAN to HSE06 in the 81-site cell, where both relaxed the forms and the bands. HSE06 had no search of its own. The barrier has no spin polarisation. Single points at 420 eV, with the searches' k-points, then tested the lowest form and the highest saddle against r²SCAN's triplet and, if that lay under 2.5 eV above, against a start with opposite spins. Warnings about magnetism can come from those. A charged cell has a uniform background, and no correction, which would nearly cancel in a barrier. There is no zero-point, thermal, spin–orbit or added dispersion term.", "known_errors": "Against measured barriers of interstitials, r²SCAN missed 13 in covalent semiconductors, mostly silicon, by 0.11 eV on average (at worst 0.75 too low); 5 of H, Li and He in TiO₂, SnO₂ and In₂O₃ by 0.42 eV on average (at worst 1.15 too low); and 10 loosely measured ones, most in nitrides, by 0.43 eV on average (at worst 1.15 too low). HSE06 did about as well. None was of a halogen or in HfO₂, ZrO₂ or Al₂O₃, and a measured barrier can include trapping or be along a harder direction. The search can miss a lower form or path. A second one, with other random starts and twice the effort, moved 3 of 97 barriers by over 0.1 eV. VASP, on the same structures, came within 0.02 eV of 18 r²SCAN barriers of closed-shell defects in hosts with a gap, on average, and 0.11 at worst.", "migration_barrier_eV": {"r2SCAN": 0.6, "HSE06": 0.59}, "r2SCAN_barrier_is_for_travel": "in all three dimensions", "directions": {"about": "These are r²SCAN's as relaxed, and those by extent count from form A. Directions and planes are in the conventional cell, and stand for their equivalents, which together may span more dimensions than one path does. All but the lowest had a lighter search, and so are upper bounds.", "r2SCAN_barriers_by_extent_of_travel_eV": {"in all three dimensions": 0.6}}, "path": {"about": "Structures and energies here are r²SCAN's as relaxed, before the final single points, and energies count from form A. A letter stands for all of a form's copies by symmetry, and a hop may be taken either way. Up to five of the lowest forms are listed, with those on the path. Other atoms than those named may lie well off their sites.", "forms": {"A": {"r2SCAN_energy_eV": 0.0, "is": "H between the sites. Nearest to the guest are 8 F at 2.50 to 2.51 Å and 6 Ca at 2.58 to 2.59 Å."}, "B": {"r2SCAN_energy_eV": 0.08, "is": "H on a site of F, with a displaced F atom 2.4 Å from it. Nearest to the guest are 4 Ca at 2.20 to 2.34 Å and 4 F at 2.43 to 2.63 Å."}}, "hops": [{"hop": 1, "between": ["A", "B"], "largest_moves": "H by 2.3 Å and F by 2.2 Å", "r2SCAN_energies_along_it_eV": [0.0, 0.18, 0.48, 0.6, 0.54, 0.39, 0.18, 0.08], "is_the_highest": true}], "a_sequence_of_hops_that_repeats": [1, 1], "at_the_highest_saddle": "Nearest to the guest are 3 Ca at 2.20 to 2.25 Å and 4 F at 2.36 to 2.53 Å."}, "r2SCAN_as_relaxed_by_sites_in_the_supercell_eV": {"81": 0.57, "324": 0.6, "81, for the larger cell's form and saddle": 0.57}, "structures": {"about": "The cells are the host's r²SCAN ones. The atoms are those within 4.5 Å of the guest, in Å from it, as r²SCAN relaxed them. The saddle needn't lie beside the lowest form.", "space_group": "Fm-3m (225)", "conventional_cell_ang": [[5.439, 0.0, 0.0], [0.0, 5.439, 0.0], [0.0, 0.0, 5.439]], "supercell_ang": [[0.0, 0.0, 16.316], [16.316, 0.0, 0.0], [0.0, 16.316, 0.0]], "lowest_form": ["H 0.00 0.00 0.00", "F -1.44 -1.45 -1.44", "F -1.44 1.45 -1.44", "F -1.44 1.44 1.45", "F -1.44 -1.44 1.45", "F 1.45 -1.44 -1.44", "F 1.45 1.44 -1.44", "F 1.45 1.44 1.45", "F 1.45 -1.44 1.45", "Ca -2.58 0.00 0.00", "Ca 0.01 0.00 -2.58", "Ca 0.00 2.58 0.00", "Ca 0.01 -2.58 0.00", "Ca 0.00 0.00 2.59", "Ca 2.59 0.00 0.00"], "highest_saddle": ["H 0.00 0.00 0.00", "Ca -0.52 2.08 0.52", "Ca 2.14 -0.56 0.38", "Ca -0.38 -0.56 -2.14", "F 0.96 0.90 1.96", "F -1.96 0.90 -0.96", "F 1.73 0.07 -1.73", "F 0.90 -2.20 -0.90", "F -1.88 0.81 1.88", "F 0.91 -1.94 1.86", "F -1.86 -1.94 -0.91", "Ca -0.44 -0.54 3.14", "Ca -3.14 -0.54 0.44", "F -1.83 -1.93 1.83", "Ca -0.47 -3.28 0.47", "F 0.90 3.25 -0.90", "Ca 2.34 2.12 -2.34", "F 3.81 0.92 -0.85", "F 0.85 0.92 -3.81", "F 0.89 3.55 1.82", "F -1.82 3.55 -0.89", "F 3.64 0.82 1.83", "F -1.83 0.82 -3.64", "F 3.64 -1.93 -0.89", "F 0.89 -1.93 -3.64", "F -1.84 3.52 1.84", "F 3.61 -1.92 1.82", "F -1.82 -1.92 -3.61"]}, "warnings_in_any_run_including_those_set_aside": {"cutoff_below_recommended": "The cutoff of 420 eV is below the recommended 500 eV.", "neb_end_point": "The first end point is at least 0.063 eV higher than another geometry on the same side of the energy maximum, so the barrier from this end point is underestimated."}, "run_times": ["a first look at one charge, with several r²SCAN relaxations side by side, in our DFT code (82 atoms): 108 s on 16 vCPUs (AMD EPYC).", "a stretch of the search, which is many r²SCAN relaxations and elastic bands, in our DFT code, 2 runs (82 to 325 atoms): 1,762 to 1,957 s each on 16 vCPUs (AMD EPYC).", "r²SCAN single point, in our DFT code, 2 runs (82 atoms): 17 to 18 s each on 16 vCPUs (AMD EPYC).", "r²SCAN single point, at the higher cutoff and on the finer mesh, in our DFT code, 3 runs (325 atoms): 166 to 190 s each on 16 vCPUs (AMD EPYC).", "relaxations in r²SCAN and then in HSE06, in our DFT code, 2 runs (82 atoms): 60 to 62 s each on 16 vCPUs (AMD EPYC).", "elastic bands in r²SCAN and then in HSE06, with their ends' relaxations, in our DFT code (82 atoms): 337 s on 16 vCPUs (AMD EPYC).", "HSE06 single point, in our DFT code (82 atoms): 50 s on 16 vCPUs (AMD EPYC).", "r²SCAN single points that test a closed shell against spin-polarised states, in our DFT code, 3 runs (82 to 325 atoms): 50 to 328 s each on 16 vCPUs (AMD EPYC)."]}